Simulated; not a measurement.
{"formula": "BaMgPdAl", "space_group": "R3m", "property": "optical response and colour of a metal", "method": {"name": "r²SCAN", "program": "dft", "known_error": "In our tests on 21 metals, its reflectance near 633 nm missed the measured one by 4 percentage points in the median, but by 19 to 28 in copper, TiN and AuAl₂, and in an earlier test by 38 in VN."}, "notes": ["The spectrum is that of independent particles, without local fields or spin–orbit coupling. The free electrons' damping isn't calculated, but taken as 0.1 eV. The transitions between bands are smeared by 0.1 eV, and their lifetimes, which would smooth peaks and dips, are left out.", "A reflectance is a flat surface's at normal incidence, and the colour is that of its mirror reflection in daylight. They and ε are means over polarisations. The film is free-standing and has that mean ε, and the sunlight is AM1.5G. The sphere is far smaller than the wavelength, and a value for a range is a mean over photon energy. The dip is the lowest clear local minimum from 390 to 750 nm, and its place is only rough.", "The lowest plasmon is taken as the first energy at which ε₁ rises through zero with an ε₂ under 2, or under 5 if that zero is sharp. The strongest peak of energy loss can lie far higher."], "values": {"unscreened_plasma_energy_of_free_electrons_eV": 4.39, "least_unscreened_plasma_energy_over_polarisations_eV": 1.91, "polarisation_of_plasmon_and_onset": "across c", "lowest_plasmon_eV": 2.77, "interband_onset_eV": null, "width_of_clear_window_above_plasmon_eV": 0.0, "reflectance_percent": {"450 nm": 27, "550 nm": 60, "633 nm": 67, "650 nm": 67}, "permittivity_at_633_nm": {"ε1": -8.1, "ε2": 6.6}, "dip_in_reflectance": {"wavelength_nm": 440, "reflectance_percent": 23}, "interband_ε2": {"0.5 eV": 46, "0.75 eV": 34, "1 eV": 23, "1.25 eV": 15, "1.5 eV": 13, "2 eV": 5.8, "3 eV": 6.2, "5 eV": 3.5}, "plasmonic_quality_−ε1/ε2_at_633_nm": 1.2, "colour_CIELAB": {"L*": 82, "a*": -5, "b*": 31, "C*": 31}, "sunlight_absorbed_by_an_opaque_piece_percent": 39, "daylight_through_a_10_nm_film_percent": 61, "width_of_hyperbolic_range_eV": 0.0, "absorption_of_a_small_sphere_in_water_um2_per_um3": {"400 to 700 nm": 36, "700 to 1350 nm": 5.8}, "mean_interband_ε2_from_800_to_2500_nm": 24}, "structure": {"cell": {"a": 4.509, "c": 18.626}, "sites": [["Ba", "3a", 0, 0, 0], ["Mg", "3a", 0, 0, 0.186], ["Pd", "3a", 0, 0, 0.4755], ["Al", "3a", 0, 0, 0.7987]], "relaxed_in": "r²SCAN", "starting_structure": "a calculated one from the Alexandria database"}, "ground_state": {"method": "r²SCAN", "program": "dft", "energy_above_hull_meV_per_atom": 101, "magnetic_order": "none"}, "notes_on_the_results": {"notes": ["The free electrons' plasma energy is 4.39 eV (5.2 across c and 1.9 along c). The plasmon is given for light polarised across c, where the crystal conducts best. With the transitions between bands, the lowest plasmon lies at 2.77 eV, where that polarisation's ε₁ rises through zero and ε₂, with the free electrons' part, is 2.3. With such a loss a zero counts only if its width is under a fifth of its energy, and this one's width is 0.35 eV. By axis, the lowest plasmons are: 2.77 eV across c and none under 8 eV (a zero at 0.33 eV is too damped) along c.", "Up to 8 eV, the mean ε₂ of the transitions between bands has a local peak of 8.3 at 3.4 eV. For light polarised across c, the ε₂ of the transitions between bands is already over 1 at 0.3 eV, the lowest energy that is looked at, so no onset is given. It is over 1 at the plasmon, so no clear window, in which it would stay under 1, opens there.", "At 633 nm, by axis, ε is −12 + 5.6i across c and −0.74 + 8.7i along c. Depending on the polarisation, it reflects 80% across c and 42% along c, a contrast of 38 points.", "Between 0.5 and 5 eV, a small sphere of it in water absorbs with its most prominent peak at 2.49 eV, where its cross-section for each volume is 86 μm² per μm³ and ε is −3.4 + 2.2i for the polarisation that absorbs most. By 5 eV that cross-section has risen further, to 122. The sphere's plasmon needs ε₁ near −3.5 and a small ε₂.", "From 0.33 eV to 1.72 eV, ε₁ is negative for one polarisation and positive for another, and that is the widest of several such stretches. But to count as hyperbolic it has to be larger in size than ε₂ in both, and no such range is 0.05 eV wide. Within that stretch it comes nearest at 0.92 eV, where ε is −40 + 35i across c and 7.0 + 18i along c."]}, "run_times": {"this_property": ["r²SCAN single point with independent-particle optics (4 atoms, 675 k-points, 63 bands, k·p interpolation between the k-points): 35 s on 4 vCPUs (Intel Xeon)."]}}